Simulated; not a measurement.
{"formula": "Pd2Be", "space_group": "I4/mmm", "property": "electric field gradients and quadrupole couplings", "method": {"name": "r²SCAN", "program": "our DFT code", "known_error": "In our tests on 74 crystals, 83 quadrupole couplings of various elements lay typically 10% from the measured ones, and within 25% four times in five, though small ones can be far off."}, "notes": ["The gradients are for atoms at rest. Vzz is the tensor's principal value of largest size. A coupling is the size of eQVzz/h, for the isotope's tabulated quadrupole moment Q (Stone, IAEA, INDC(NDS)-0833, 2021).", "The gradient at Pd is what is left of large parts that cancel. In our repeats of gradients over 0.3 × 10²¹ V/m² that passed our other checks, our DFT code's and VASP's sizes differed by over a quarter at 3 of 36 sites of Pd and 12 of 55 of Pt."], "caution": "Some of these results are doubtful; see the notes after them.", "structure": {"cell": {"a": 2.754, "c": 9.789}, "sites": [["Pd", "4e", 0, 0, 0.3563], ["Be", "2a", 0, 0, 0]], "relaxed_in": "r²SCAN", "starting_structure": "a calculated one from the Materials Project"}, "values": {"sites": {"Pd": {"Vzz_1e21_V_per_m2": 1.2, "asymmetry": 0.0, "isotope": "105Pd", "quadrupole_coupling_size_MHz": 19.1, "highest_NQR_line_MHz": 5.72}, "Be": {"Vzz_1e21_V_per_m2": -0.05, "asymmetry": 0.0, "Vzz_axis": "along c", "isotope": "9Be", "quadrupole_coupling_size_MHz": 0.059, "highest_NQR_line_MHz": 0.029}}}, "ground_state": {"method": "r²SCAN", "program": "our DFT code", "energy_above_hull_meV_per_atom": 0, "magnetic_order": "none"}, "notes_on_the_results": {"notes": ["At Pd, a coarser mesh of k-points may change the gradient by up to a quarter, or by 0.04 × 10²¹ V/m² where it is small.", "The remaining notes are on the crystal's structure and ground state.", "Learned potentials relaxed some other structures of this formula and put them higher, and DFT didn't calculate them, so one may still be lower."]}, "run_times": {"this_property": ["Our DFT code, r²SCAN single point with electric field gradients (3 atoms, 25,600 k-points): 5 s on 16 vCPUs (AMD EPYC).", "Our DFT code, r²SCAN single point with electric field gradients (3 atoms, 10,800 k-points): 15 s on 4 vCPUs (AMD EPYC).", "Together these used 2.3 vCPU-minutes."]}}